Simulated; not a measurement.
{"material": "Si₀.₈₄₃₇₅Ge₀.₁₅₆₂₅/Si₀.₉₆₈₇₅Sn₀.₀₃₁₂₅ on Si₀.₂₅Ge₀.₇₅(110)", "family": "junctions of silicon, germanium and tin", "design": {"substrate": "Si0.25Ge0.75", "face": "110", "first": "Si0.84375Ge0.15625", "second": "Si0.96875Sn0.03125"}, "junction": "Si₀.₈₄₃₇₅Ge₀.₁₅₆₂₅/Si₀.₉₆₈₇₅Sn₀.₀₃₁₂₅ on Si₀.₂₅Ge₀.₇₅(110)", "substrate": "Si0.25Ge0.75", "face": "110", "method": "VASP. Each layer is strained to the substrate's lattice and relaxed in r²SCAN+rVV10. Its band edges are HSE06's, plus the shift that spin–orbit coupling gives the valence edge in r²SCAN. A superlattice of the two, relaxed in r²SCAN, lines them up. An alloy's conduction edge is the centre of its lowest unfolded valley. Its valence edge comes from the centre of its cell's three top levels, split again by the standard three-band formula, with its parents' calculated splitting under this strain and the cell's own strength of spin–orbit coupling.", "check_against_measurements": {"summary": "Against 19 measured junctions on (001), the barrier for holes missed by 0.10 eV on average, which passed narrowly. Most were measured by only one laboratory each, 17 have pure silicon as one side, and only three differ in tin, by up to 10%. The four barriers for electrons all join silicon to alloys with at most 35% germanium, so those in germanium-rich or tin alloys are unchecked, as are junctions of germanium with its tin alloys, the (110) face and the gaps.", "properties": {"barrier for holes": {"bar": "met", "least_change_taken_as_resolved": "0.2 eV"}, "barrier for electrons": {"bar": "missed, with only four measured junctions against the six needed, though those were 0.05 eV off on average", "least_change_taken_as_resolved": "0.2 eV"}}}, "limits": "The atoms are at rest and the interfaces abrupt. Each layer is taken as coherent and uniform, whether or not it could be grown so. This method's gaps are mostly too small, by up to about 0.3 eV in cubic III–V compounds, 0.5 in cubic II–VI ones and 0.9 in ZnO, so it can close a narrow gap that is really open. Against the centre of the top levels in cells of 256 atoms, in r²SCAN without spin–orbit coupling, an alloy's valence edge was mostly within 0.04 eV, but up to 0.12 too low in alloys of very unlike anions, whose highest, partly localised level lay up to 0.18 above it. The small cell also mixes the valleys, so the conduction edge can lie 0.3 eV above the cell's lowest level, and is then uncertain by about 0.1.", "definition": "A barrier is the step in energy that a carrier meets in passing from the first layer into the second, as the mean of the superlattice's two interfaces. For electrons it is the second layer's conduction edge less the first's, and for holes the first layer's valence edge less the second's.", "barriers_eV": {"HSE06": {"electrons": -0.046, "holes": 0.027}, "HSE06 with spin–orbit coupling": {"electrons": -0.046, "holes": 0.027}}, "alignment_as_calculated": "of type II, with electrons in the second layer and holes in the first, whose edges lie 0.86 eV apart, though its smaller barrier is near enough to zero for the method's error to change the type", "first_layer": {"material": "Si0.84375Ge0.15625", "cell": "one special quasirandom structure of 32 atoms", "unstrained_a_by_Vegards_law_A": 5.466, "mean_strain_in_plane_percent": 2.38, "strain_along_growth_axis_percent": -1.11, "mean_tensile_stress_in_plane_GPa": 5.0, "mean_bond_lengths_A": {"Ge–Ge": 2.478, "Si–Ge": 2.418, "Si–Si": 2.385}, "band_gap_eV": {"HSE06": 0.912, "HSE06 with spin–orbit coupling": 0.907}, "HSE06_valleys_above_conduction_edge_eV": {"Δ": [0.0, 0.0, 0.06], "X": [0.11, 0.09, 0.04], "L": [0.53, 0.54, 0.88, 0.89], "Γ": [1.77]}, "splitting_of_top_two_valence_bands_from_its_parents_under_this_strain_eV": 0.272, "small_cells_own_highest_level_above_the_valence_edge_eV": 0.005, "structure_before_relaxing": {"cell_A": [[7.914, 0.0, 0.0], [0.0, 11.192, 0.0], [0.0, 0.0, 7.622]], "symbols": ["Si", "Si", "Si", "Si", "Ge", "Si", "Si", "Si", "Si", "Si", "Si", "Si", "Si", "Si", "Si", "Si", "Si", "Si", "Si", "Ge", "Si", "Ge", "Si", "Si", "Si", "Si", "Si", "Ge", "Si", "Si", "Si", "Ge"], "positions_A": [[0.0, 0.0, 0.953], [0.0, 1.399, 2.858], [1.978, 2.798, 2.858], [1.978, 4.197, 0.953], [0.0, 0.0, 4.764], [0.0, 1.399, 6.669], [1.978, 2.798, 6.669], [1.978, 4.197, 4.764], [0.0, 5.596, 0.953], [0.0, 6.995, 2.858], [1.978, 8.394, 2.858], [1.978, 9.793, 0.953], [0.0, 5.596, 4.764], [0.0, 6.995, 6.669], [1.978, 8.394, 6.669], [1.978, 9.793, 4.764], [3.957, 0.0, 0.953], [3.957, 1.399, 2.858], [5.935, 2.798, 2.858], [5.935, 4.197, 0.953], [3.957, 0.0, 4.764], [3.957, 1.399, 6.669], [5.935, 2.798, 6.669], [5.935, 4.197, 4.764], [3.957, 5.596, 0.953], [3.957, 6.995, 2.858], [5.935, 8.394, 2.858], [5.935, 9.793, 0.953], [3.957, 5.596, 4.764], [3.957, 6.995, 6.669], [5.935, 8.394, 6.669], [5.935, 9.793, 4.764]]}, "structure_after_relaxing": {"cell_A": [[7.914, 0.0, 0.0], [0.0, 11.192, 0.0], [0.0, 0.0, 7.645]], "symbols": ["Si", "Si", "Si", "Si", "Ge", "Si", "Si", "Si", "Si", "Si", "Si", "Si", "Si", "Si", "Si", "Si", "Si", "Si", "Si", "Ge", "Si", "Ge", "Si", "Si", "Si", "Si", "Si", "Ge", "Si", "Si", "Si", "Ge"], "positions_A": [[0.026, 0.013, 0.956], [0.01, 1.435, 2.847], [1.98, 2.803, 2.863], [1.978, 4.22, 0.96], [0.029, 0.003, 4.778], [0.011, 1.437, 6.71], [1.956, 2.825, 6.693], [1.974, 4.213, 4.774], [0.029, 5.607, 0.96], [0.01, 7.001, 2.871], [1.979, 8.379, 2.867], [1.976, 9.801, 0.96], [0.004, 5.584, 4.774], [0.011, 7.0, 6.685], [1.983, 8.385, 6.689], [2.0, 9.779, 4.774], [3.932, -0.011, 0.98], [3.945, 1.411, 2.87], [5.932, 2.77, 2.887], [5.936, 4.22, 0.96], [3.927, -0.018, 4.754], [3.945, 1.416, 6.686], [5.957, 2.792, 6.669], [5.94, 4.209, 4.774], [3.928, 5.6, 0.955], [3.948, 6.994, 2.866], [5.936, 8.333, 2.862], [5.939, 9.8, 0.959], [3.953, 5.579, 4.778], [3.947, 6.995, 6.69], [5.932, 8.338, 6.694], [5.912, 9.777, 4.774]]}}, "second_layer": {"material": "Si0.96875Sn0.03125", "cell": "one special quasirandom structure of 32 atoms", "unstrained_a_by_Vegards_law_A": 5.466, "mean_strain_in_plane_percent": 2.38, "strain_along_growth_axis_percent": -1.07, "mean_tensile_stress_in_plane_GPa": 4.9, "mean_bond_lengths_A": {"Si–Si": 2.387, "Si–Sn": 2.546}, "band_gap_eV": {"HSE06": 0.893, "HSE06 with spin–orbit coupling": 0.888}, "HSE06_valleys_above_conduction_edge_eV": {"Δ": [0.0, 0.0, 0.05], "X": [0.12, 0.12, 0.02], "L": [0.66, 0.66, 1.0, 1.0], "Γ": [1.83]}, "splitting_of_top_two_valence_bands_from_its_parents_under_this_strain_eV": 0.275, "small_cells_own_highest_level_above_the_valence_edge_eV": 0.017, "structure_before_relaxing": {"cell_A": [[7.914, 0.0, 0.0], [0.0, 11.192, 0.0], [0.0, 0.0, 7.622]], "symbols": ["Si", "Si", "Si", "Si", "Si", "Si", "Si", "Si", "Si", "Si", "Si", "Si", "Si", "Si", "Si", "Si", "Si", "Si", "Si", "Si", "Si", "Si", "Si", "Si", "Si", "Si", "Si", "Si", "Si", "Sn", "Si", "Si"], "positions_A": [[0.0, 0.0, 0.953], [0.0, 1.399, 2.858], [1.978, 2.798, 2.858], [1.978, 4.197, 0.953], [0.0, 0.0, 4.764], [0.0, 1.399, 6.669], [1.978, 2.798, 6.669], [1.978, 4.197, 4.764], [0.0, 5.596, 0.953], [0.0, 6.995, 2.858], [1.978, 8.394, 2.858], [1.978, 9.793, 0.953], [0.0, 5.596, 4.764], [0.0, 6.995, 6.669], [1.978, 8.394, 6.669], [1.978, 9.793, 4.764], [3.957, 0.0, 0.953], [3.957, 1.399, 2.858], [5.935, 2.798, 2.858], [5.935, 4.197, 0.953], [3.957, 0.0, 4.764], [3.957, 1.399, 6.669], [5.935, 2.798, 6.669], [5.935, 4.197, 4.764], [3.957, 5.596, 0.953], [3.957, 6.995, 2.858], [5.935, 8.394, 2.858], [5.935, 9.793, 0.953], [3.957, 5.596, 4.764], [3.957, 6.995, 6.669], [5.935, 8.394, 6.669], [5.935, 9.793, 4.764]]}, "structure_after_relaxing": {"cell_A": [[7.914, 0.0, 0.0], [0.0, 11.192, 0.0], [0.0, 0.0, 7.647]], "symbols": ["Si", "Si", "Si", "Si", "Si", "Si", "Si", "Si", "Si", "Si", "Si", "Si", "Si", "Si", "Si", "Si", "Si", "Si", "Si", "Si", "Si", "Si", "Si", "Si", "Si", "Si", "Si", "Si", "Si", "Sn", "Si", "Si"], "positions_A": [[-0.0, 0.017, 0.978], [-0.0, 1.415, 2.868], [1.96, 2.761, 2.868], [1.962, 4.179, 0.974], [-0.0, 0.017, 4.757], [0.0, 1.409, 6.691], [1.978, 2.785, 6.691], [1.962, 4.179, 4.761], [0.0, 5.589, 0.958], [0.0, 7.005, 2.868], [1.977, 8.378, 2.868], [1.958, 9.831, 0.977], [0.0, 5.589, 4.777], [-0.0, 7.014, 6.691], [1.861, 8.484, 6.691], [1.958, 9.831, 4.759], [3.957, -0.009, 0.956], [3.957, 1.406, 2.868], [5.954, 2.761, 2.868], [5.952, 4.179, 0.974], [3.957, -0.009, 4.78], [3.957, 1.409, 6.691], [5.936, 2.785, 6.691], [5.952, 4.179, 4.761], [3.957, 5.485, 1.063], [3.957, 6.989, 2.868], [5.937, 8.378, 2.868], [5.956, 9.831, 0.977], [3.957, 5.485, 4.673], [3.957, 7.019, 6.691], [6.052, 8.484, 6.691], [5.956, 9.831, 4.759]]}}, "superlattice_before_relaxing": {"cell_A": [[7.914, 0.0, 0.0], [0.0, 11.192, 0.0], [0.0, 0.0, 30.583]], "symbols": ["Si", "Si", "Si", "Si", "Ge", "Si", "Si", "Si", "Si", "Si", "Si", "Si", "Si", "Si", "Si", "Si", "Si", "Si", "Si", "Ge", "Si", "Ge", "Si", "Si", "Si", "Si", "Si", "Ge", "Si", "Si", "Si", "Ge", "Si", "Si", "Si", "Si", "Ge", "Si", "Si", "Si", "Si", "Si", "Si", "Si", "Si", "Si", "Si", "Si", "Si", "Si", "Si", "Ge", "Si", "Ge", "Si", "Si", "Si", "Si", "Si", "Ge", "Si", "Si", "Si", "Ge", "Si", "Si", "Si", "Si", "Si", "Si", "Si", "Si", "Si", "Si", "Si", "Si", "Si", "Si", "Si", "Si", "Si", "Si", "Si", "Si", "Si", "Si", "Si", "Si", "Si", "Si", "Si", "Si", "Si", "Sn", "Si", "Si", "Si", "Si", "Si", "Si", "Si", "Si", "Si", "Si", "Si", "Si", "Si", "Si", "Si", "Si", "Si", "Si", "Si", "Si", "Si", "Si", "Si", "Si", "Si", "Si", "Si", "Si", "Si", "Si", "Si", "Sn", "Si", "Si"], "positions_A": [[0.026, 0.013, 0.956], [0.01, 1.435, 2.847], [1.98, 2.803, 2.863], [1.978, 4.22, 0.96], [0.029, 0.003, 4.778], [0.011, 1.437, 6.71], [1.956, 2.825, 6.693], [1.974, 4.213, 4.774], [0.029, 5.607, 0.96], [0.01, 7.001, 2.871], [1.979, 8.379, 2.867], [1.976, 9.801, 0.96], [0.004, 5.584, 4.774], [0.011, 7.0, 6.685], [1.983, 8.385, 6.689], [2.0, 9.779, 4.774], [3.932, 11.181, 0.98], [3.945, 1.411, 2.87], [5.932, 2.77, 2.887], [5.936, 4.22, 0.96], [3.927, 11.174, 4.754], [3.945, 1.416, 6.686], [5.957, 2.792, 6.669], [5.94, 4.209, 4.774], [3.928, 5.6, 0.955], [3.948, 6.994, 2.866], [5.936, 8.333, 2.862], [5.939, 9.8, 0.959], [3.953, 5.579, 4.778], [3.947, 6.995, 6.69], [5.932, 8.338, 6.694], [5.912, 9.777, 4.774], [0.026, 0.013, 8.601], [0.01, 1.435, 10.491], [1.98, 2.803, 10.508], [1.978, 4.22, 8.604], [0.029, 0.003, 12.422], [0.011, 1.437, 14.354], [1.956, 2.825, 14.337], [1.974, 4.213, 12.419], [0.029, 5.607, 8.604], [0.01, 7.001, 10.515], [1.979, 8.379, 10.512], [1.976, 9.801, 8.604], [0.004, 5.584, 12.418], [0.011, 7.0, 14.33], [1.983, 8.385, 14.333], [2.0, 9.779, 12.418], [3.932, 11.181, 8.624], [3.945, 1.411, 10.514], [5.932, 2.77, 10.531], [5.936, 4.22, 8.604], [3.927, 11.174, 12.398], [3.945, 1.416, 14.33], [5.957, 2.792, 14.314], [5.94, 4.209, 12.419], [3.928, 5.6, 8.6], [3.948, 6.994, 10.511], [5.936, 8.333, 10.507], [5.939, 9.8, 8.604], [3.953, 5.579, 12.422], [3.947, 6.995, 14.334], [5.932, 8.338, 14.338], [5.912, 9.777, 12.419], [0.0, 0.017, 16.267], [0.0, 1.415, 18.157], [1.96, 2.761, 18.157], [1.962, 4.179, 16.263], [0.0, 0.017, 20.047], [0.0, 1.409, 21.98], [1.978, 2.785, 21.98], [1.962, 4.179, 20.051], [0.0, 5.589, 16.248], [0.0, 7.005, 18.157], [1.977, 8.378, 18.157], [1.958, 9.831, 16.266], [0.0, 5.589, 20.066], [0.0, 7.014, 21.98], [1.861, 8.484, 21.98], [1.958, 9.831, 20.048], [3.957, 11.183, 16.245], [3.957, 1.406, 18.157], [5.954, 2.761, 18.157], [5.952, 4.179, 16.263], [3.957, 11.183, 20.069], [3.957, 1.409, 21.98], [5.936, 2.785, 21.98], [5.952, 4.179, 20.051], [3.957, 5.485, 16.352], [3.957, 6.989, 18.157], [5.937, 8.378, 18.157], [5.956, 9.831, 16.266], [3.957, 5.485, 19.962], [3.957, 7.019, 21.98], [6.052, 8.484, 21.98], [5.956, 9.831, 20.048], [0.0, 0.017, 23.914], [0.0, 1.415, 25.804], [1.96, 2.761, 25.804], [1.962, 4.179, 23.91], [0.0, 0.017, 27.694], [0.0, 1.409, 29.627], [1.978, 2.785, 29.627], [1.962, 4.179, 27.698], [0.0, 5.589, 23.895], [0.0, 7.005, 25.804], [1.977, 8.378, 25.804], [1.958, 9.831, 23.913], [0.0, 5.589, 27.713], [0.0, 7.014, 29.627], [1.861, 8.484, 29.627], [1.958, 9.831, 27.695], [3.957, 11.183, 23.892], [3.957, 1.406, 25.804], [5.954, 2.761, 25.804], [5.952, 4.179, 23.91], [3.957, 11.183, 27.716], [3.957, 1.409, 29.627], [5.936, 2.785, 29.627], [5.952, 4.179, 27.698], [3.957, 5.485, 23.999], [3.957, 6.989, 25.804], [5.937, 8.378, 25.804], [5.956, 9.831, 23.913], [3.957, 5.485, 27.609], [3.957, 7.019, 29.627], [6.052, 8.484, 29.627], [5.956, 9.831, 27.695]]}, "superlattice_after_relaxing": {"cell_A": [[7.914, 0.0, 0.0], [0.0, 11.192, 0.0], [0.0, 0.0, 30.583]], "symbols": ["Si", "Si", "Si", "Si", "Ge", "Si", "Si", "Si", "Si", "Si", "Si", "Si", "Si", "Si", "Si", "Si", "Si", "Si", "Si", "Ge", "Si", "Ge", "Si", "Si", "Si", "Si", "Si", "Ge", "Si", "Si", "Si", "Ge", "Si", "Si", "Si", "Si", "Ge", "Si", "Si", "Si", "Si", "Si", "Si", "Si", "Si", "Si", "Si", "Si", "Si", "Si", "Si", "Ge", "Si", "Ge", "Si", "Si", "Si", "Si", "Si", "Ge", "Si", "Si", "Si", "Ge", "Si", "Si", "Si", "Si", "Si", "Si", "Si", "Si", "Si", "Si", "Si", "Si", "Si", "Si", "Si", "Si", "Si", "Si", "Si", "Si", "Si", "Si", "Si", "Si", "Si", "Si", "Si", "Si", "Si", "Sn", "Si", "Si", "Si", "Si", "Si", "Si", "Si", "Si", "Si", "Si", "Si", "Si", "Si", "Si", "Si", "Si", "Si", "Si", "Si", "Si", "Si", "Si", "Si", "Si", "Si", "Si", "Si", "Si", "Si", "Si", "Si", "Sn", "Si", "Si"], "positions_A": [[0.026, 0.063, 0.981], [0.009, 1.442, 2.887], [1.97, 2.798, 2.889], [1.96, 4.178, 0.968], [0.03, -0.015, 4.792], [0.01, 1.431, 6.719], [1.953, 2.825, 6.7], [1.976, 4.223, 4.788], [0.029, 5.607, 0.949], [0.01, 6.999, 2.865], [1.98, 8.38, 2.861], [1.955, 9.848, 0.976], [0.003, 5.591, 4.779], [0.009, 7.001, 6.695], [1.984, 8.382, 6.703], [2.003, 9.767, 4.78], [3.931, 11.214, 0.945], [3.944, 1.415, 2.867], [5.94, 2.764, 2.915], [5.955, 4.178, 0.971], [3.925, 11.17, 4.75], [3.944, 1.415, 6.687], [5.958, 2.793, 6.68], [5.937, 4.217, 4.79], [3.929, 5.497, 1.091], [3.946, 6.983, 2.91], [5.933, 8.331, 2.846], [5.959, 9.846, 0.964], [3.953, 5.589, 4.823], [3.947, 6.995, 6.725], [5.93, 8.336, 6.708], [5.906, 9.763, 4.776], [0.026, 0.013, 8.614], [0.011, 1.433, 10.504], [1.979, 2.803, 10.521], [1.976, 4.217, 8.616], [0.029, 0.004, 12.437], [0.003, 1.432, 14.375], [1.954, 2.817, 14.354], [1.973, 4.209, 12.434], [0.028, 5.606, 8.615], [0.011, 7.0, 10.527], [1.979, 8.381, 10.523], [1.975, 9.802, 8.615], [0.001, 5.583, 12.43], [0.002, 6.994, 14.344], [1.985, 8.366, 14.342], [2.001, 9.776, 12.436], [3.93, 11.182, 8.632], [3.943, 1.41, 10.525], [5.933, 2.766, 10.548], [5.936, 4.216, 8.62], [3.928, 11.177, 12.414], [3.952, 1.415, 14.354], [5.958, 2.812, 14.351], [5.94, 4.205, 12.433], [3.927, 5.595, 8.622], [3.945, 6.991, 10.523], [5.934, 8.33, 10.525], [5.939, 9.8, 8.619], [3.955, 5.574, 12.424], [3.955, 6.986, 14.325], [5.929, 8.348, 14.377], [5.911, 9.776, 12.442], [-0.0, -0.033, 16.241], [-0.0, 1.407, 18.116], [1.968, 2.766, 18.131], [1.978, 4.221, 16.257], [0.0, 0.035, 20.032], [0.001, 1.415, 21.97], [1.98, 2.787, 21.972], [1.96, 4.17, 20.035], [0.002, 5.59, 16.258], [-0.0, 7.006, 18.162], [1.975, 8.378, 18.163], [1.978, 9.784, 16.249], [0.001, 5.582, 20.06], [0.001, 7.013, 21.97], [1.86, 8.485, 21.967], [1.955, 9.842, 20.042], [3.957, 11.149, 16.279], [3.957, 1.402, 18.159], [5.946, 2.768, 18.13], [5.936, 4.22, 16.252], [3.957, 11.187, 20.072], [3.957, 1.411, 21.979], [5.935, 2.787, 21.97], [5.955, 4.171, 20.034], [3.955, 5.587, 16.223], [3.957, 7.0, 18.115], [5.939, 8.378, 18.172], [5.936, 9.783, 16.262], [3.957, 5.473, 19.912], [3.957, 7.016, 21.94], [6.055, 8.484, 21.968], [5.96, 9.842, 20.047], [0.001, 0.018, 23.9], [0.0, 1.418, 25.79], [1.962, 2.763, 25.791], [1.963, 4.183, 23.899], [0.003, 0.017, 27.678], [0.009, 1.414, 29.608], [1.979, 2.795, 29.61], [1.964, 4.184, 27.681], [0.001, 5.59, 23.885], [0.0, 7.006, 25.792], [1.978, 8.377, 25.792], [1.959, 9.83, 23.902], [0.004, 5.59, 27.701], [0.011, 7.019, 29.612], [1.86, 8.503, 29.62], [1.959, 9.833, 27.678], [3.958, 11.183, 23.884], [3.959, 1.408, 25.792], [5.954, 2.767, 25.787], [5.952, 4.184, 23.895], [3.956, 11.181, 27.7], [3.95, 1.411, 29.604], [5.936, 2.768, 29.59], [5.953, 4.183, 27.682], [3.958, 5.491, 23.978], [3.959, 6.991, 25.792], [5.938, 8.38, 25.786], [5.956, 9.831, 23.898], [3.956, 5.491, 27.608], [3.949, 7.025, 29.641], [6.057, 8.471, 29.587], [5.958, 9.832, 27.672]]}, "run_times": ["r²SCAN+rVV10 relaxation of a strained layer in VASP, 2 runs (32 atoms): 718 to 721 s each on 16 vCPUs (AMD EPYC).", "r²SCAN and HSE06 levels of a strained layer in VASP, 2 runs (32 atoms): 511 to 674 s each on 16 vCPUs (AMD EPYC).", "r²SCAN levels of a strained layer, without and with spin–orbit coupling, in VASP, 2 runs (32 atoms): 185 to 315 s each on 16 vCPUs (AMD EPYC).", "r²SCAN relaxation of the superlattice in VASP (128 atoms): 1,111 s on 60 vCPUs (Intel Xeon)."]}